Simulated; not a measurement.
{"material": "amorphous In₃₉Ga₃₀Zn₁₉Sn₁₂ oxide", "nominal_atomic_percent": {"Ga": 12.17, "In": 15.82, "O": 59.43, "Sn": 4.87, "Zn": 7.71}, "how_its_cells_were_made": "The learned potential PET-MAD-S 1.6 cooled 6 melts of about 100 atoms (starting temperature 3100 to 3600 K) at 69 to 80 K/ps, with its pressure corrected to DFT's, to 45% of their starting temperature, and then to 300 K in a few ps. VASP, in r²SCAN+rVV10 without spin, then relaxed each glass's atoms and volume at 0 K. Springs kept the hot anions from pairing. So fast a quench leaves more disorder than a real glass has, and the composition may really crystallise or unmix.", "cell": "Number 1 of 6. One cell's values scatter about the glass's.", "atoms_in_the_cell": {"Ga": 12, "In": 16, "O": 60, "Sn": 5, "Zn": 8}, "structure": {"method": "A learned potential's quench, last relaxed in r²SCAN+rVV10 by our DFT code.", "cubic_cell_side_angstrom": 10.723, "positions_angstrom": {"Ga": [[7.28, 0.77, 4.01], [2.64, 2.06, 6.11], [2.41, 7.97, 9.05], [4.8, 5.9, 10.12], [4.44, 10.55, 9.47], [9.91, 8.5, 9.82], [0.66, 4.53, 4.75], [6.34, 10.43, 6.64], [10.38, 1.69, 3.25], [5.37, 2.88, 5.34], [8.54, 3.6, 2.96], [9.76, 0.0, 6.0]], "In": [[1.01, 0.22, 8.84], [0.0, 2.82, 7.79], [6.02, 2.56, 0.83], [9.59, 6.78, 3.8], [4.13, 0.54, 3.58], [10.55, 3.82, 0.37], [1.06, 9.62, 4.02], [4.12, 8.31, 1.32], [3.28, 6.82, 4.47], [2.88, 4.89, 7.36], [8.15, 6.24, 0.84], [5.4, 2.67, 8.38], [10.56, 5.88, 8.56], [7.8, 4.63, 5.95], [2.67, 3.08, 10.09], [1.17, 6.63, 1.4]], "O": [[2.9, 0.36, 5.42], [9.65, 7.73, 8.18], [0.11, 0.17, 2.19], [5.72, 6.41, 0.95], [2.09, 1.78, 7.95], [5.57, 8.92, 5.65], [4.07, 3.16, 6.79], [1.37, 3.6, 6.25], [7.13, 6.41, 6.64], [0.19, 0.76, 4.76], [3.01, 1.69, 1.97], [2.7, 10.09, 10.25], [7.22, 0.94, 0.13], [5.97, 6.83, 9.08], [5.96, 1.31, 2.58], [7.01, 9.01, 7.82], [4.57, 4.01, 1.87], [10.11, 0.84, 7.58], [8.41, 8.3, 0.23], [7.58, 6.75, 2.77], [3.71, 2.6, 4.36], [5.27, 9.34, 2.79], [9.24, 4.64, 4.34], [7.81, 9.94, 2.92], [6.71, 3.05, 6.76], [9.59, 2.63, 1.74], [9.19, 5.31, 10.08], [8.59, 2.04, 3.97], [0.3, 6.26, 5.27], [0.0, 8.2, 2.67], [10.26, 10.24, 10.25], [1.72, 6.57, 7.84], [7.35, 4.24, 1.71], [1.04, 4.2, 9.11], [6.44, 3.76, 9.82], [4.39, 1.75, 10.13], [3.93, 4.52, 9.2], [9.51, 2.65, 9.58], [2.35, 8.44, 5.22], [5.31, 0.55, 7.96], [2.41, 5.02, 4.07], [2.68, 9.87, 2.52], [4.12, 6.28, 6.42], [5.25, 6.77, 3.88], [9.34, 4.43, 7.43], [1.85, 4.32, 1.03], [6.37, 4.12, 4.32], [5.72, 0.97, 5.12], [10.1, 5.64, 1.85], [3.36, 7.12, 10.39], [2.88, 7.07, 2.38], [5.39, 9.49, 10.71], [1.15, 1.7, 10.56], [0.7, 7.48, 10.24], [10.44, 9.07, 5.65], [7.94, 0.01, 5.71], [0.85, 3.12, 3.5], [4.07, 8.78, 8.13], [8.28, 7.99, 4.87], [1.51, 9.18, 7.93]], "Sn": [[6.62, 8.31, 3.9], [5.53, 7.48, 7.22], [1.83, 0.33, 1.13], [2.76, 3.54, 2.76], [5.88, 5.3, 2.7]], "Zn": [[3.13, 9.6, 6.61], [9.42, 9.45, 1.91], [8.14, 3.95, 9.05], [6.5, 10.42, 1.42], [8.42, 7.99, 6.76], [9.01, 1.02, 10.4], [0.85, 7.79, 6.48], [6.8, 8.53, 9.72]]}}, "density": {"method": "The volume that VASP's r²SCAN+rVV10 gave after the learned potential's quench.", "known_error": "It was 4% from the measured density (root mean square) in 45 oxide glasses and dense films.", "g_per_cm3": 6.4}, "thermal_conductivity": {"method": "Calculated by the harmonic theory of Allen and Feldman, in r²SCAN+rVV10 without spin, by our plane-wave PAW DFT code. That relaxed the cell's atoms again at its volume, to 0.003 eV/Å, and found its force constants by perturbation theory, at 500 eV and Γ. They were interpolated to 4×4×4 wavevectors, with the long-ranged forces of the Born charges. A mode's diffusivity sums its couplings to the others by the heat flux, and we gave that sum's delta function a Gaussian's standard deviation of 1 meV, which is four spacings of the lower half of the modes. The modes have Bose–Einstein statistics, and the structure is frozen at every temperature. Anharmonicity, the long free paths of sound waves, any electrons' heat and a film's interfaces are left out.", "known_error": "It usually reads low, and it failed its check on films. For about 55 bulk oxide glasses at room temperature, it gave a median 0.8 of the measured value, and 0.65 to 1.1 for eight in ten. About a quarter of those were measured as diffusivities, which we multiplied by our own heat capacities. For 19 oxide and nitride films the median was 0.8 too, but that range was 0.5 to 1.6, and it predicted the changes between one laboratory's films no better than assuming none. In–Zn and In–Ga–Zn oxides read 0.45 to 0.75, and no oxide of Hf or Zr could be checked. Other temperatures are nearly unchecked, and the cold values can be much lower still, as Si₃N₄'s was at 100 K.", "at_300_k_w_per_m_k": 0.868, "along_x_y_and_z_at_300_k_w_per_m_k": [0.866, 0.826, 0.913], "by_temperature_w_per_m_k": {"100 K": 0.479, "150 K": 0.637, "200 K": 0.745, "250 K": 0.818, "300 K": 0.868, "400 K": 0.929, "500 K": 0.962, "600 K": 0.982}}, "dielectric_response": {"method": "Perturbation theory in r²SCAN+rVV10 by our DFT code, on a shifted 2×2×2 mesh, with the ions' part from the harmonic modes at Γ. One soft mode can dominate that part in a cell.", "known_error": "These weren't themselves checked against measurements. In 356 oxide cells both constants were a median 2% above those of a method in VASP, whose static constant erred by about 25% against measured oxides. That one was 1.6 to 1.8 times too high for five of nine films with much La or Zr, and only 0.4 to 0.6 of the four highest measured constants, those of Nb₂O₅, SrTa₂O₆, LaLuO₃ and a bismuth borate.", "electronic_dielectric_constant": 4.27, "static_dielectric_constant": 19.4, "mean_born_charges_e": {"Ga": 3.04, "In": 3.3, "O": -2.11, "Sn": 4.01, "Zn": 2.16}}, "run_times": ["r²SCAN+rVV10 relaxation, perturbation theory with a field and Allen–Feldman sums in our DFT code (101 atoms): 681 s on 16 vCPUs (AMD EPYC)."]}